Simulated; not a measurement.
{"formula": "GaAl3N4", "space_group": "Pm", "property": "surface energy and band edges", "of": {"face": "(0 1 0)", "terminations": ["Al2N2, with GaAlN2 at 1.56 Å beneath it as cut", "GaAlN2, with Al2N2 at 1.56 Å beneath it as cut"]}, "method": {"name": "r²SCAN on a slab, with HSE06 for the band edges that are marked so", "program": "dft", "known_error": "In our tests on ten faces, ionisation energies were on average 0.4 eV off in HSE06 and 0.8 in r²SCAN, and up to 1.1 and 1.7 too low (MgO), and seven faces' affinities 0.3 and 0.4 eV off on average, and up to 0.9 and 1.2; the surface energy is untested."}, "notes": ["The band edges are the crystal's own, and leave out the face's states in the gap, which either side may hold.", "The cut breaks 11.0 Al–N (1.89 to 1.90 Å) and 3.7 Ga–N (1.93 Å) bonds per nm², for the two new faces together.", "The slab's two sides differ, so its energy and stress are their means, and any pair of numbers is in the order of the terminations.", "The slab is bare and stoichiometric. A learned potential (PET-OMat) chose its cut and starting positions, from which r²SCAN relaxed it, with its middle held. A reconstruction may have been missed.", "The remaining notes are on the crystal's structure and ground state.", "The gap in r²SCAN is typically 20 to 30% too narrow, by our tests."], "structure": {"cell": {"a": 5.038, "b": 3.125, "c": 5.411, "beta": 90.04}, "sites": [["Ga", "1a", 0, 0, 0], ["Al", "1a", 0.4985, 0, 0.3346], ["Al", "1b", 0.4988, 0.5, 0.8313], ["Al", "1b", 0.9992, 0.5, 0.4989], ["N", "1a", 0.3888, 0, 0.9999], ["N", "1a", 0.8761, 0, 0.3403], ["N", "1b", 0.3768, 0.5, 0.4991], ["N", "1b", 0.8741, 0.5, 0.8255]], "relaxed_in": "r²SCAN", "starting_structure": "a calculated one from the Materials Project", "slab": {"atoms": 48, "thickness_A": 18.8, "surface_cell": {"a": 5.04, "b": 5.41, "gamma": 90.0}}}, "values": {"mean_surface_energy_J_per_m2": 2.36, "ionisation_energy_eV": [6.12, 6.26], "electron_affinity_eV": [1.97, 2.11], "ionisation_energy_hse06_eV": [6.62, 6.71], "electron_affinity_hse06_eV": [1.69, 1.78], "filled_surface_states_above_valence_top_eV": 0.17, "empty_surface_states_below_conduction_bottom_eV": 0.6, "mean_tensile_surface_stress_averaged_over_directions_N_per_m": -0.9, "outer_atoms_move_out_from_slab_middle_A": [{"Al": -0.2, "N": {"least": -0.06, "greatest": 0.05}}, {"Ga": -0.16, "Al": -0.22, "N": -0.03}]}, "ground_state": {"method": "r²SCAN", "program": "dft", "energy_above_hull_meV_per_atom": 4, "magnetic_order": "none"}, "run_times": {"this_property": ["The learned potential PET-OMat, first guess at the structure, which DFT may not use (8 atoms): 9 s on 4 vCPUs (Intel Xeon).", "The learned potential PET-OMat, screening and relaxations of candidate slabs, 4 runs (at most 128 atoms): from 37 s (1 face) to 3.8 min (13 faces) on 16 vCPUs (AMD EPYC), summing to 6.6 min.", "r²SCAN single point, 13 runs: from 5 s (8 atoms, 140 k-points) to 45 s (24 atoms, 28 k-points, cell with vacuum) on 4 vCPUs, summing to 5.0 min.", "r²SCAN single point, 6 runs: from 15 s (8 atoms, 2,340 k-points) to 50 s (32 atoms, 180 k-points, cell with vacuum) on 16 vCPUs (AMD EPYC), summing to 2.4 min.", "r²SCAN relaxation in a fixed cell, 2 runs (cell with vacuum): 17 s (24 atoms, 24 k-points, 5 steps) and 24 s (32 atoms, 12 k-points, 4 steps) on 4 vCPUs.", "r²SCAN relaxation in a fixed cell, 4 runs (cell with vacuum): from 9 s (32 atoms, 12 k-points, 5 steps) to 23 s (48 atoms, 12 k-points, 5 steps) on 16 vCPUs (AMD EPYC), summing to 74 s.", "r²SCAN single point with band energies, 3 runs (cell with vacuum): from 44 s (48 atoms, 16 k-points, bands at 29 k-points) to 59 s (32 atoms, 28 k-points, bands at 37 k-points) on 16 vCPUs, summing to 2.6 min.", "r²SCAN single point with band energies, 2 runs (8 atoms, bands at 1 k-point): 5 s (105 k-points) and 6 s (72 k-points) on 4 vCPUs (AMD EPYC).", "HSE06 single point with band energies (8 atoms, 72 k-points, bands at 2 k-points): 9 s on 16 vCPUs (AMD EPYC).", "HSE06 single point, 3 runs (cell with vacuum): from 49 s (24 atoms, 12 k-points) to 2.2 min (32 atoms, 9 k-points) on 16 vCPUs (AMD EPYC), summing to 5.2 min.", "Together these used 5.3 vCPU-hours.", "These runs were for 4 cuts of its faces together."]}}